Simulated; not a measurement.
{"step": "SiCl2I* → SiCl2* + I*", "face": "hexagonal MoSi₂(10-11)", "about": "Part of a network of reactions for the thermal atomic layer deposition of MoSi2 on itself. The slab was cut from the crystal at rev-vdW-DF2's lattice (a = 4.612, c = 6.600 Å), and is 6.8 Å thick, with its lowest 45% of atoms held and Si outermost. In rev-vdW-DF2 it had the lowest surface energy, by only 0.7%, of 24 endings of 6 low-index faces that aren't polar, each in its smallest cell, at chemical potentials midway between those of the film's equilibria with its two neighbouring solids. In rev-vdW-DF2's tests of this slab with Cl, CO and an adatom, a finer k-mesh than the energies' moved an energy of adsorption by up to 0.02 eV (1.5%), a wider cell (where the site was the same) by 0.02 eV (1.3%), and more held layers by 0.03 eV (2.0%), where the percentages are of those energies' mean size. The solid MoSi2 of a cycle's reactions is the usual form, against which this one's static energy is +0.028 eV an atom in rev-vdW-DF2. The film is taken to be this form of the crystal, though it may grow in another, or be amorphous.", "method": "Plane-wave PAW DFT in our DFT code. rev-vdW-DF2 made the structures and vibrations, from starts that learned potentials proposed, and r²SCAN+rVV10, optB88-vdW and RPBE are single points on those structures. optB88-vdW is close kin to rev-vdW-DF2, so their agreement shows little, and RPBE has no dispersion, so it binds large fragments too weakly. A star marks what is adsorbed. Each fragment is alone in its cell on a clean face, where a film that grows is crowded and rough. Energies are electronic, with no zero-point energy unless they say so. The slab is Mo18Si42, with its lowest 27 atoms held, in a cell of 1.07 nm² by 22.5 Å, with a dipole correction. Its k-mesh is 2×2 shifted for structures and 3×3 for energies, which are extrapolated from a Gaussian smearing of 0.2 eV. Each energy had a search for lower electronic states. rev-vdW-DF2's also tested for a magnet, and the other methods have spin only where it found one. Wavenumbers are with the slab held still, so by the reduced mass the stretch of a bond to one of its atoms is too low, by up to about half where that atom is much the lighter. Reactants and products are each at their lowest found, and apart, from runs that aren't among those timed here. Atoms count as bonded within 1.22 times the sum of their covalent radii plus 0.1 Å, and hollows of different stacking aren't told apart.", "search": "The learned potential PET-MAD began 18 scans and 40 guesses with the bonds half made, and refined the lowest, which it also tried at 24 other places. Another learned potential climbed from 32 copies of the lowest tops. DFT tried 3 of the lowest paths, and a lower one may exist. Moves between sites and conformers are taken to be faster than the step. One calculator jumped between all these structures, which is the likely cause of any warning on its trajectory's energy.", "known_errors": ["Against 15 barriers of small molecules on Ru, Rh, Ir and NiAl, derived from measurements (three are those of functionals that match molecular beams, one of them RPBE), the mean absolute error was 0.41 eV (46% of the mean size) in rev-vdW-DF2, 0.50 (55%) in r²SCAN+rVV10, 0.35 (39%) in optB88-vdW and 0.16 (18%) in RPBE. On average rev-vdW-DF2 put the 7 from the gas 0.56 eV (77%) too low, the 5 splittings on the surface 0.29 eV (31%) too low and the 3 recombinations 0.28 eV (22%) too high. In rev-vdW-DF2, 29 differences between them of over 0.2 eV (0.87 on average) were 58% off, and 86% had the right sign. So rev-vdW-DF2 missed our pass mark (0.2 eV and 25%, with differences under 50% off and 85% right in sign). RPBE met it. Trends between faces are barely tested. No measured case had a halogen, a precursor or a large ligand, or was on Mo or a silicide.", "A random 162 steps were searched again on PET-MAD alone, about three times as hard and from another seed. In rev-vdW-DF2 its top was over 0.1 eV lower (about 14% of a typical barrier) in 24, and that much higher in 11. Only 10 of the lower ones were converged saddles that lead to the products, and those were at most 0.5 eV lower.", "As a test of the program alone, VASP made r²SCAN+rVV10 single points on the same structures for 1099 steps of smaller fragments without spin. Its barriers differed from our DFT code's by a mean 0.004 eV (0.6% of their mean size), and by at most 0.03."], "outcome": "The top is a saddle that was converged on DFT's forces, with a negative curvature along its mode. DFT relaxations from its two sides gave the structures before and after it. Those could stop at 0.05 eV/Å, so either may be a shelf and no true minimum.", "top_above_the_reactants_eV": {"rev-vdW-DF2": 0.11, "r²SCAN+rVV10": 0.13, "optB88-vdW": 0.12, "RPBE": 0.09, "range": "0.04 eV, 36% of their mean size (0.02 eV without RPBE)"}, "reaction_energy_eV": {"rev-vdW-DF2": -0.82, "r²SCAN+rVV10": -0.86, "optB88-vdW": -0.79, "RPBE": -0.79, "range": "0.07 eV, 9% of their mean size (0.07 eV without RPBE)", "signs": "agree"}, "rates": {"about": "By transition-state theory, at kT/h over the highest in free energy of the top and the two sides, with no tunnelling, diffusion or count of equivalent paths. Where two fragments meet, a constant is per site, and is to be multiplied by both coverages. The adsorbate's atoms vibrate harmonically on a rigid slab, with imaginary modes and those under 50 cm⁻¹ raised to that, which understates the entropy of what is loosely bound.", "°C": [200, 300, 400], "forward": {"rev-vdW-DF2_zero_point_change_to_the_top_eV": -0.01, "rev-vdW-DF2_prefactor_over_the_top_at_300_°C_per_s": "4.7e+12", "log10_rate_constant_per_s": {"rev-vdW-DF2": [11.7, 11.9, 12.0], "r²SCAN+rVV10": [11.4, 11.6, 11.8], "optB88-vdW": [11.6, 11.8, 11.9], "RPBE": [11.8, 12.0, 12.1], "range": [0.4, 0.4, 0.3], "range_without_RPBE": [0.3, 0.3, 0.2]}}, "backward": {"rev-vdW-DF2_zero_point_change_to_the_top_eV": -0.01, "rev-vdW-DF2_prefactor_over_the_top_at_300_°C_per_s": "6.3e+12", "log10_rate_constant_per_s": {"rev-vdW-DF2": [3.0, 4.7, 6.0], "r²SCAN+rVV10": [2.3, 4.1, 5.4], "optB88-vdW": [3.2, 4.9, 6.1], "RPBE": [3.5, 5.2, 6.3], "range": [1.2, 1.1, 0.9], "range_without_RPBE": [0.9, 0.8, 0.7]}}}, "in_rev-vdW-DF2": {"apart": {"SiCl2I*": "Si to 1 Si; I to 1 Mo and 1 Si", "SiCl2*": "Si to 1 Mo and 1 Si", "I*": "I to 1 Mo and 1 Si"}, "along_the_path": {"before": {"eV_against_the_top_on_the_structures_mesh": -0.11, "parting_Si2–I4_Å": 2.67, "bonded": "Si to 1 Si; I to 1 Mo and 1 Si"}, "top": {"eV_against_the_top_on_the_structures_mesh": 0.0, "parting_Si2–I4_Å": 3.04, "bonded": "Si to 1 Si; I to 1 Mo and 1 Si"}, "after": {"eV_against_the_top_on_the_structures_mesh": -0.47, "parting_Si2–I4_Å": 4.06, "bonded": "Si to 2 Si; I to 1 Mo and 1 Si"}}, "at_the_top": {"bonds_to_the_slab_Å": {"Si2–Si(s)": [2.33], "I4–Si(s)": [2.73], "I4–Mo(s)": [2.95]}, "own_bonds_Å": {"Cl1–Si2": 2.07, "Si2–Cl3": 2.07, "Si2–I4": 3.04}, "bader_charge_e": -0.45, "bader_charges_e": {"Cl1": -0.72, "Si2": 1.32, "Cl3": -0.72, "I4": -0.32}, "work_function_eV": {"clean": 5.07, "with_it": 4.86}, "d_band_centre_of_the_bonded_atoms_when_clean_eV": -0.1, "largest_move_of_a_slab_atom_Å": 0.96, "wavenumbers_cm-1": "118i 47 59 64 81 87 104 110 127 227 511 529", "structure_Å": "Cl1 0.00 0.00 2.97; Si2 1.49 0.50 1.63; Cl3 3.24 0.62 2.72; I4 1.06 3.51 1.52; Si(s) 0.95 0.35 -0.64; Mo(s) 1.75 4.49 -1.17; Si(s) -1.25 2.87 0.23"}}, "doubts": ["Some of these results are doubtful; see the notes after them."], "notes_on_the_results": {"doubts": ["SiCl2I* moves an atom of the slab by 1.09 Å, so it doesn't simply lie on the face as that was cut.", "I* moves an atom of the slab by 0.85 Å, so it doesn't simply lie on the face as that was cut.", "The top moves an atom of the slab by 0.96 Å, so it doesn't simply lie on the face as that was cut."]}, "run_times": ["a search for a fragment's poses with the learned potential PET-MAD (64 atoms): 500 s on 16 vCPUs (Intel Xeon).", "a search for a step's saddles with the learned potential PET-MAD (64 atoms): 661 s on 16 vCPUs (AMD EPYC).", "rev-vdW-DF2 search for a saddle and its ends in our DFT code, with the learned potential PET-MAD choosing the steps, 2 runs (64 atoms): 169 to 667 s each on 16 vCPUs (AMD EPYC).", "rev-vdW-DF2 relaxation of a slab in our DFT code (60 atoms): 35 s on 16 vCPUs (Intel Xeon).", "rev-vdW-DF2 single point on a slab in our DFT code, with a search for lower electronic states, 3 runs (60 to 64 atoms): 17 to 202 s each on 16 vCPUs (AMD EPYC).", "r²SCAN+rVV10 single point on a slab in our DFT code, with a search for lower electronic states, 2 runs (60 to 64 atoms): 61 to 170 s each on 16 vCPUs (AMD EPYC, Intel Xeon).", "optB88-vdW single point on a slab in our DFT code, with a search for lower electronic states, 2 runs (60 to 64 atoms): 37 to 101 s each on 16 vCPUs (Intel Xeon).", "RPBE single point on a slab in our DFT code, with a search for lower electronic states, 2 runs (60 to 64 atoms): 20 to 34 s each on 16 vCPUs (AMD EPYC, Intel Xeon).", "searches for saddles and their ends with a learned potential, and not DFT (64 atoms): 19 s on one shared H100.", "rev-vdW-DF2 force constants of an adsorbate by finite differences in our DFT code (64 atoms): 296 s on 16 vCPUs (Intel Xeon)."]}